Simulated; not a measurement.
{"material": "amorphous Sn₅₅Al₃₈Ge₇ oxide", "family": "amorphous oxide semiconductors", "design": {"base": "Sn", "second": "Al", "second_percent": 38, "third": "Ge", "third_percent": 7, "fourth": null, "fourth_percent": 0}, "nominal_atomic_percent": {"Al": 13.52, "Ge": 2.49, "O": 64.41, "Sn": 19.57}, "method": "One cell of this glass, which learned potentials quenched from the melt and DFT then relaxed. One cell's values scatter about the glass's. Springs kept the hot anions from pairing. So fast a quench leaves more disorder than a real glass has, and the composition may really crystallise or unmix. VASP then calculated the cells in r²SCAN+rVV10 at one k-point, without spin. A cell counts as relaxed if no force is over 0.15 eV/Å. A learned potential proposes how the ions follow a strain or a field, and directions in which it slides are pinned. That can leave one cell's modulus a fifth too high. The moduli are Voigt's averages, an upper bound. Neighbours are counted within 1.32 times the cation's usual distance to its three nearest anions, and their means are over the cations. The mean bond length averages each kind of bond's median. The formation energy is from the elements' crystals and molecules, whose runs had their own cutoff and k-meshes, with no correction. The electrons' responses are plain r²SCAN's. The spectrum is of independent electrons on a finer mesh, with the empty bands raised by HSE06's shift. Tauc's line is fitted where α is 30,000 to 200,000 per cm, and no gap is given where it ends well below the cells' lowest transitions. The index is at 633 nm, from ε∞ in a finite field, with that spectrum's dispersion.", "check_against_measurements": {"summary": "Against measurements on dense films and bulk glasses of oxides and oxynitrides, this method's mean error, and its root-mean-square error in a change, were: density 1% low and 5% (45 cases); Young's modulus 18% low and 21% (29 cases); index 1% high and 3% (34 cases); dielectric constant κ 3% low and 37% (76 cases); Tauc gap 13% low and 23% (31 cases, and 1 with no value). Over amorphous materials of all sorts, they were 1% high and 2% for 50 bond lengths, and 1% high and 13% for 53 coordination numbers. No formation energy or thermal conductivity was compared.", "properties": {"density": {"bar": "met", "least_change_taken_as_resolved": "12%"}, "Young's modulus": {"bar": "missed, with an error in a change of 21% (23% among films), against a bar of 11% and 64% for predicting no change", "least_change_taken_as_resolved": "26%"}, "refractive index": {"bar": "missed, with an error in a change of 4.1% among films, against a bar of 3.5% and 19% for predicting no change", "least_change_taken_as_resolved": "7%"}, "dielectric constant κ": {"bar": "missed, with an error in a change of 37% (45% among films), against a bar of 15% and 90% for predicting no change", "least_change_taken_as_resolved": "57%"}, "mean bond length": {"bar": "missed, with an error in a change of 2.7% among films, against a bar of 2% and 22% for predicting no change", "least_change_taken_as_resolved": "4%"}, "mean coordination number": {"bar": "missed, with an error in a change of 13% (15% among films), against a bar of 10% and 69% for predicting no change", "least_change_taken_as_resolved": "17%"}}}, "atoms_in_the_cell": {"Al": 14, "Ge": 2, "O": 65, "Sn": 20}, "density_g_per_cm3": 5.435, "youngs_modulus_gpa": 139.53, "mean_coordination": 5.306, "mean_bond_length_angstrom": 1.969, "formation_energy_ev_per_atom": -2.242, "static_dielectric_constant": 11.761, "refractive_index": 1.927, "bulk_modulus_gpa": 111.055, "shear_modulus_gpa": 54.056, "electronic_dielectric_constant": 3.579, "hse06_gap_between_levels_at_gamma_ev": 2.593, "failures": [], "structure_from_the_learned_potential": {"cubic_cell_side_angstrom": 10.638, "positions_angstrom": {"Al": [[6.604, 6.769, 7.647], [1.304, 10.014, 8.762], [7.721, 4.067, 9.842], [1.449, 2.037, 10.16], [1.307, 4.461, 1.483], [8.985, 7.385, 5.59], [7.894, 9.529, 4.21], [7.377, 1.788, 0.626], [3.113, 0.307, 6.419], [3.922, 0.033, 10.26], [7.059, 7.015, 3.039], [9.464, 8.193, 1.699], [1.894, 8.073, 0.104], [7.016, 7.132, 0.168]], "Ge": [[4.257, 5.931, 9.785], [8.506, 1.643, 3.489]], "O": [[8.962, 9.427, 2.812], [7.826, 0.743, 4.841], [6.687, 7.895, 9.221], [3.413, 1.698, 3.004], [3.606, 9.326, 3.758], [6.687, 8.087, 1.647], [8.362, 7.211, 7.251], [2.997, 4.853, 1.681], [3.187, 7.973, 1.576], [2.617, 9.577, 9.954], [0.13, 4.011, 6.294], [7.547, 7.71, 4.566], [8.856, 5.492, 5.283], [8.759, 7.9, 0.08], [4.87, 6.286, 8.151], [8.837, 9.637, 8.385], [10.204, 1.307, 6.929], [3.607, 4.322, 9.404], [1.211, 3.233, 8.812], [1.12, 2.695, 1.142], [5.343, 6.338, 0.363], [2.205, 5.938, 7.253], [6.098, 8.581, 6.912], [9.112, 9.232, 5.533], [8.53, 3.398, 3.558], [0.609, 8.08, 1.439], [3.376, 9.254, 6.513], [3.23, 1.692, 10.249], [7.851, 3.277, 6.177], [6.098, 5.745, 6.074], [0.339, 0.722, 9.599], [1.656, 3.462, 4.021], [4.131, 4.765, 4.475], [1.806, 6.594, 3.769], [5.179, 7.243, 3.441], [2.295, 0.849, 7.886], [8.828, 6.729, 2.508], [3.032, 3.406, 6.397], [0.116, 6.856, 5.677], [8.54, 3.156, 0.682], [5.025, 0.338, 8.883], [4.536, 1.059, 5.755], [0.819, 9.351, 7.14], [10.236, 1.201, 3.856], [6.839, 5.243, 2.943], [5.035, 10.399, 0.88], [1.77, 1.041, 5.391], [7.47, 1.154, 2.21], [1.082, 9.087, 4.646], [8.904, 3.108, 8.754], [7.392, 5.171, 8.41], [5.864, 2.878, 4.518], [7.337, 0.803, 7.526], [3.67, 7.024, 5.559], [0.643, 8.373, 9.422], [2.675, 6.724, 9.846], [10.186, 5.874, 8.382], [6.086, 9.677, 3.977], [1.457, 10.608, 1.983], [0.604, 5.249, 0.132], [6.279, 2.932, 10.298], [7.756, 0.567, 10.076], [10.598, 4.76, 2.629], [5.393, 3.143, 7.409], [7.804, 5.5, 0.272]], "Sn": [[1.816, 8.88, 2.859], [3.794, 2.778, 4.542], [0.44, 5.123, 4.557], [4.924, 8.606, 5.283], [8.68, 4.76, 1.939], [1.385, 5.284, 8.998], [6.727, 9.815, 8.546], [8.992, 4.578, 7.261], [1.427, 1.686, 2.922], [6.428, 1.802, 6.135], [1.852, 7.814, 6.137], [1.285, 2.467, 6.917], [9.472, 7.783, 8.873], [4.691, 2.576, 9.137], [3.6, 6.092, 3.027], [9.121, 1.06, 8.665], [5.017, 9.098, 2.281], [10.603, 10.493, 5.558], [7.077, 4.501, 4.766], [4.107, 5.249, 6.539]]}}, "structure_relaxed_by_dft": {"cubic_cell_side_angstrom": 10.635, "positions_angstrom": {"Al": [[6.598, 6.768, 7.646], [1.308, 10.012, 8.765], [7.713, 4.065, 9.834], [1.442, 2.034, 10.165], [1.296, 4.446, 1.489], [8.98, 7.382, 5.592], [7.894, 9.53, 4.216], [7.349, 1.788, 0.623], [3.119, 0.308, 6.413], [3.921, 0.033, 10.265], [7.056, 7.018, 3.038], [9.46, 8.206, 1.696], [1.896, 8.074, 0.104], [7.01, 7.134, 0.17]], "Ge": [[4.251, 5.921, 9.79], [8.507, 1.641, 3.471]], "O": [[8.959, 9.439, 2.812], [7.834, 0.748, 4.839], [6.666, 7.892, 9.223], [3.435, 1.718, 2.987], [3.605, 9.33, 3.766], [6.681, 8.091, 1.646], [8.357, 7.207, 7.251], [2.986, 4.852, 1.653], [3.199, 7.965, 1.572], [2.62, 9.573, 9.954], [0.135, 4.007, 6.294], [7.548, 7.711, 4.563], [8.863, 5.495, 5.277], [8.753, 7.902, 0.078], [4.867, 6.279, 8.153], [8.831, 9.631, 8.386], [10.206, 1.303, 6.933], [3.603, 4.31, 9.394], [1.213, 3.222, 8.813], [1.117, 2.677, 1.157], [5.333, 6.335, 0.38], [2.197, 5.943, 7.253], [6.093, 8.577, 6.917], [9.111, 9.227, 5.539], [8.532, 3.4, 3.55], [0.608, 8.08, 1.435], [3.377, 9.252, 6.531], [3.22, 1.685, 10.247], [7.86, 3.276, 6.175], [6.091, 5.75, 6.07], [0.338, 0.718, 9.599], [1.651, 3.465, 4.013], [4.119, 4.775, 4.455], [1.821, 6.594, 3.748], [5.184, 7.244, 3.447], [2.301, 0.848, 7.88], [8.822, 6.736, 2.497], [3.034, 3.411, 6.391], [0.121, 6.861, 5.664], [8.517, 3.157, 0.68], [5.026, 0.336, 8.888], [4.545, 1.052, 5.75], [0.81, 9.352, 7.149], [10.239, 1.195, 3.846], [6.837, 5.246, 2.936], [5.041, 10.403, 0.887], [1.777, 1.042, 5.386], [7.429, 1.166, 2.215], [1.098, 9.089, 4.666], [8.898, 3.103, 8.751], [7.388, 5.168, 8.404], [5.866, 2.893, 4.517], [7.337, 0.79, 7.512], [3.659, 7.031, 5.562], [0.648, 8.368, 9.419], [2.663, 6.709, 9.853], [10.188, 5.871, 8.375], [6.089, 9.688, 3.99], [1.499, 10.583, 2.007], [0.576, 5.214, 0.132], [6.27, 2.923, 10.275], [7.745, 0.565, 10.075], [10.588, 4.775, 2.629], [5.397, 3.132, 7.398], [7.797, 5.503, 0.263]], "Sn": [[1.816, 8.837, 2.877], [3.805, 2.786, 4.538], [0.445, 5.122, 4.556], [4.919, 8.604, 5.287], [8.675, 4.765, 1.93], [1.381, 5.269, 9.001], [6.723, 9.808, 8.541], [8.993, 4.572, 7.261], [1.446, 1.668, 2.936], [6.434, 1.804, 6.126], [1.851, 7.817, 6.167], [1.289, 2.467, 6.915], [9.474, 7.782, 8.87], [4.68, 2.563, 9.116], [3.617, 6.092, 2.984], [9.114, 1.055, 8.663], [5.022, 9.11, 2.296], [10.595, 10.496, 5.551], [7.082, 4.507, 4.764], [4.1, 5.259, 6.527]]}}, "run_times": ["melt and quench on the learned potential PET-MAD-S 1.6 (with VASP's single points, to correct its pressure), 6 runs (101 to 104 atoms): 2,499 to 4,448 s each on 16 vCPUs (AMD EPYC, Intel Xeon).", "r²SCAN+rVV10 relaxation in VASP, 6 runs (101 to 104 atoms): 526 to 1,012 s each on 16 vCPUs (AMD EPYC, Intel Xeon).", "r²SCAN response to a field in VASP, 4 runs (101 to 104 atoms): 1,875 to 2,525 s each on 16 vCPUs (AMD EPYC).", "r²SCAN+rVV10 force constants in VASP, 4 runs (101 to 104 atoms): 1,171 to 1,343 s each on 16 vCPUs (AMD EPYC, Intel Xeon).", "r²SCAN+rVV10 elastic constants in VASP, 6 runs (101 to 104 atoms): 1,706 to 3,815 s each on 16 vCPUs (AMD EPYC, Intel Xeon).", "HSE06 levels in VASP, 4 runs (101 to 104 atoms): 235 to 419 s each on 16 vCPUs (AMD EPYC).", "r²SCAN optical spectrum in VASP, 4 runs (101 to 104 atoms): 1,195 to 1,978 s each on 16 vCPUs (AMD EPYC, Intel Xeon)."]}